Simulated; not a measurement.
{"formula": "HfVSi2O7", "space_group": "C2", "property": "dielectric response", "method": {"name": "r²SCAN+U (U = 1 eV on V) finite displacements for the vibrations and the Born charges, by forces and Berry phases, and HSE06 perturbation theory for the electronic permittivity, at 0 K, in its magnetic order", "program": "dft", "known_error": "In our tests of this method on magnetic insulators in which HSE06 gave a value, most of them with a U, the electronic permittivity was typically 5% from the measured one (12 crystals, whose mean errors reached 10%), and the static one typically 7% (15, many measured at room temperature, whose mean errors reached 21%)."}, "notes": ["Perturbation theory here doesn't take r²SCAN with spin, so the electronic permittivity is HSE06's, on the same structure.", "The indices and the reflectance, at normal incidence, hold well below the gap and above the vibrations, and the polarisability is by Clausius and Mossotti's relation. A single permittivity is a mean over directions, and the single index and the reflectance follow from the mean electronic permittivity. The principal indices are listed lowest first, and the birefringence is their spread.", "Tensors have x along a and y in the plane of a and b, and a Born tensor is that of the atom at its site's listed position, with a row for each direction of the field. An element's sites are numbered in the structure's order.", "The listed frequencies are harmonic, at Γ and transverse, with each degenerate set given once. Stability away from Γ wasn't calculated.", "The static permittivity is for a cell that keeps its shape, so it leaves out any part from a piezoelectric strain.", "The values leave out spin–orbit coupling.", "The remaining notes are on the crystal's structure and ground state.", "In our tests on oxides, the gap in r²SCAN with a U missed measured ones by 0.5 eV on average, and was about as often too wide as too narrow.", "r²SCAN+U can choose the wrong magnetic order, or give one to a crystal that really has none."], "structure": {"cell": {"a": 6.549, "b": 8.505, "c": 4.71, "beta": 102.14}, "sites": [["Hf", "2a", 0, 0, 0], ["V", "2a", 0, 0.3754, 0], ["Si", "4c", 0.2219, 0.6847, 0.4091], ["O", "2b", 0, 0.6733, 0.5], ["O", "4c", 0.1119, 0.1847, 0.2809], ["O", "4c", 0.2226, 0.8441, 0.2149], ["O", "4c", 0.2504, 0.0303, 0.7838]], "relaxed_in": "r²SCAN+U (U = 1 eV on V)", "starting_structure": "a calculated one from the Open Quantum Materials Database"}, "values": {"static_permittivity": 8.58, "electronic_permittivity": 3.21, "ionic_permittivity": 5.37, "refractive_index": 1.79, "principal_refractive_indices": [1.76, 1.805, 1.811], "birefringence": 0.051, "reflectance_below_the_gap": 0.08, "electronic_polarisability_Å3_per_formula_unit": 13.0, "static_permittivity_tensor": [[9.79, 0, -0.12], [0, 8.1, 0], [-0.12, 0, 7.85]], "electronic_permittivity_tensor": [[3.28, 0, 0.01], [0, 3.26, 0], [0.01, 0, 3.1]], "born_charges_e": [{"site": "Hf", "mean": 4.9, "tensor": [[5.17, 0, 0.15], [0, 5.17, 0], [0.19, 0, 4.35]]}, {"site": "V", "mean": 2.01, "tensor": [[2.43, 0, 0.08], [0, 1.95, 0], [0.06, 0, 1.66]]}, {"site": "Si", "mean": 3.66, "tensor": [[3.68, -0.45, -0.07], [-0.17, 3.41, -0.32], [-0.12, -0.09, 3.89]]}, {"site": "O1", "mean": -1.98, "tensor": [[-3.2, 0, 0.58], [0, -1.24, 0], [0.5, 0, -1.5]]}, {"site": "O2", "mean": -2.08, "tensor": [[-1.6, -0.23, -0.61], [-0.11, -2.05, -0.23], [-0.55, -0.31, -2.6]]}, {"site": "O3", "mean": -2.06, "tensor": [[-1.96, 0.51, -0.13], [0.56, -2.43, 0.92], [-0.13, 0.86, -1.79]]}, {"site": "O4", "mean": -1.98, "tensor": [[-2.32, -0.15, 0.41], [0.04, -1.87, 0.59], [0.42, 0.59, -1.75]]}], "infrared_active_frequencies_cm-1": [140, 143, 161, 182, 189, 211, 229, 236, 304, 307, 354, 370, 386, 393, 419, 435, 466, 492, 493, 516, 555, 567, 694, 856, 887, 902, 924, 931, 957, 1186], "permittivity_that_each_adds": [0.24, 0.43, 0.03, 0.23, 0.04, 0.03, 0.79, 0.1, 0.79, 0.04, 0.38, 0.27, 0.04, 0.03, 0.05, 0.08, 0.54, 0.01, 0.02, 0.12, 0.18, 0.07, 0.01, 0.1, 0.31, 0.35, 0.02, 0.0, 0.0, 0.09], "other_optical_frequencies_cm-1": [], "highest_polar_longitudinal_frequency_cm-1": 1252}, "ground_state": {"method": "r²SCAN+U", "program": "dft", "energy_above_hull_meV_per_atom": 48, "magnetic_order": "antiferromagnetic"}, "notes_on_the_results": {"notes": ["Of the 5.37 that the ions add to the mean permittivity, 0.79 comes from the vibration at 304 cm⁻¹ (kinetic energy 55% O and 31% V), 0.79 from that at 229 cm⁻¹ (36% O, 26% V, 21% Si and 16% Hf) and 0.54 from that at 466 cm⁻¹ (77% O and 20% Si). The lowest vibration that adds 0.1 or more is at 140 cm⁻¹ (84% O), and adds 0.24. The polar vibrations' mean frequency, weighted by what each adds and taken over inverse squares, is 259 cm⁻¹.", "The lowest optical vibration's kinetic energy is 84% O, and the highest one's 85% O and 15% Si.", "For comparison, the crystal was relaxed again and calculated wholly in PBEsol, with a U of 2.4 eV on V. Its volume there is 0.3% smaller. Its gap on the k-mesh is then 2.35 eV. That gives a mean electronic permittivity of 3.63 and a static one of 9.35, with the lowest vibration at 132 cm⁻¹. That relaxation, and any run in PBEsol with phonons or Berry phases, count in this record's times, but not in its values."]}, "run_times": {"this_property": ["r²SCAN+U finite-difference Γ-point phonons with their ground state (22 atoms, 60 k-points, spin-polarised): 12 min on 16 vCPUs (AMD EPYC).", "r²SCAN+U single point with Berry-phase polarisation, 34 runs (22 atoms, 5×5×5 k-mesh, spin-polarised): 22 to 58 s each on 16 vCPUs, summing to 22 min.", "HSE06 single point (22 atoms, 18 k-points, spin-polarised): 35 s on 16 vCPUs (AMD EPYC).", "HSE06 DFPT permittivity and Born charges with their ground state (22 atoms, 18 k-points, further k-points of its own for the field's response, spin-polarised): 6.8 min on 32 vCPUs (Intel Xeon).", "PBEsol+U single point (22 atoms, 36 k-points, spin-polarised): 25 s on 4 vCPUs (AMD EPYC).", "PBEsol+U single point (22 atoms, 144 k-points, spin-polarised): 27 s on 16 vCPUs (AMD EPYC).", "PBEsol+U relaxation (22 atoms, 36 k-points, spin-polarised, 5 steps): 18 s on 16 vCPUs (AMD EPYC).", "PBEsol+U single point with band energies, 2 runs (22 atoms, 144 k-points, spin-polarised): 21 s (bands at 15 k-points) and 42 s (bands at 107 k-points) on 16 vCPUs (AMD EPYC).", "PBEsol+U DFPT Γ-point phonons, permittivity and Born charges with their ground state (22 atoms, 60 k-points, further k-points of its own for the field's response, spin-polarised): 3.1 min on 16 vCPUs (AMD EPYC).", "Together these used 14 vCPU-hours."]}}